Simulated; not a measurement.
{"formula": "MgMnF4", "space_group": "Cm", "property": "band gap", "method": {"name": "HSE06, without phonons or spin–orbit coupling", "program": "dft"}, "notes": ["Excitations within a partly filled d shell can absorb light far below this gap.", "Coordinates of k are in the reciprocal axes of the conventional cell.", "The remaining notes are on the crystal's structure and ground state.", "r²SCAN+U can choose the wrong magnetic order, or give one to a crystal that really has none."], "structure": {"cell": {"a": 7.172, "b": 7.113, "c": 6.311, "beta": 121.95}, "sites": [["Mg", "2a", 0, 0, 0], ["Mg", "2a", 0.4398, 0, 0.8794], ["Mn", "4b", 0.4488, 0.2564, 0.4374], ["F", "2a", 0.1128, 0, 0.6183], ["F", "2a", 0.3246, 0, 0.1032], ["F", "2a", 0.5216, 0, 0.6157], ["F", "2a", 0.7682, 0, 0.1088], ["F", "4b", 0.1177, 0.2075, 0.2585], ["F", "4b", 0.3971, 0.2806, 0.7723]], "relaxed_in": "r²SCAN+U (U = 1.7 eV on Mn)", "starting_structure": "a calculated one from the Alexandria database"}, "values": {"band_gap_eV": 5.85, "gap_type": "indirect", "valence_top_at": "zone-boundary point k = (0, 0, 0.5)", "conduction_bottom_at": "Γ", "least_direct_gap_eV": 5.94, "least_direct_gap_at": "Γ", "sizes_of_the_largest_moments_within_atomic_spheres_μB": {"Mn": 4.21}}, "ground_state": {"method": "r²SCAN+U", "program": "dft", "energy_above_hull_meV_per_atom": 58, "band_gap_eV": 4.72, "magnetic_order": "antiferromagnetic"}, "notes_on_the_results": {"notes": ["The remaining notes are on the crystal's structure and ground state.", "Another structure of this formula, one from Alexandria in space group P2_1/c, lies 51 meV per atom below the crystal."], "on_the_method": {"known_error": "We have no test on such salts of divalent manganese, and in our tests on ten ionic halides without moments, to which it gave 4 to 6 eV, HSE06 was 1.1 to 2.6 eV narrower than the measured band gap."}}, "run_times": {"this_property": ["HSE06 single point with band energies (12 atoms, 36 k-points, bands at 4 k-points, spin-polarised): 34 s on 16 vCPUs (Intel Xeon)."]}}